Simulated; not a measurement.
{"formula": "Sr2AgZn3Ge4", "space_group": "P-4m2", "property": "orbital make-up of the electronic states", "method": {"name": "r²SCAN, with Löwdin's projections of the states", "program": "our DFT code", "known_error": "In our tests on 61 crystals, our DFT code and VASP agreed within 0.05 eV on a centre and 1 point on a share nine times in ten, but another choice of orbitals often changes a share by 10 to 60% of itself, and typically moves a centre by 0.1 eV, or by 0.3 for an early metal's d and 0.7 for a metal's p."}, "notes": ["Our DFT code projects the states on free atoms' orbitals, made orthogonal by Löwdin's method, and our own script averages over energy, so counts and shares are approximate.", "A shell's centre is the mean energy of the middle 80% of its filled states, over all its element's atoms, and its marks are the means around their 10% and 90% points. Its count includes its share of the bonds, so a formally empty shell has one too.", "In our tests against measurement (in arXiv:1505.05245 and arXiv:2007.11150), r²SCAN put the d states of Zn and Cd 1.6 to 3.2 eV too high.", "Energies are from the Fermi level, and states are counted down to −12 eV, or −17 for Zn 3d, Ge 4s and Ge 4p. A shell may have gaps between its marks, so its centre is a mean and needn't be a level. Weight in a distant band can pull a mark far out, and the centre too.", "Densities of states are of both spins, and are converged to about 5%, except beside narrow peaks and in dips. Those at the Fermi level are averaged over about 0.1 eV, so beside a steep edge they take in its tail.", "The rest of the states lies in shells that aren't named, such as most elements' outer s, or in no orbital, as between the atoms. Most metals' empty p shells aren't projected on, so their neighbours' counts and shares take in part of that weight.", "The empty d shell of Sr is projected on for the shares, and not for the counts.", "The d shell of Sr is wide enough to take in part of the neighbours' states, so its weight at the Fermi level can be too high."], "structure": {"cell": {"a": 4.38, "c": 10.727}, "sites": [["Sr", "2g", 0, 0.5, 0.2505], ["Ag", "1a", 0, 0, 0], ["Zn", "1b", 0.5, 0.5, 0], ["Zn", "2g", 0, 0.5, 0.6322], ["Ge", "1c", 0.5, 0.5, 0.5], ["Ge", "1d", 0, 0, 0.5], ["Ge", "2g", 0, 0.5, 0.8632]], "relaxed_in": "r²SCAN", "starting_structure": "a calculated one from the Alexandria database"}, "values": {"filled_shells": {"Ag 4d": {"electrons_per_atom": 9.8, "centre_eV": -5.09, "lower_mark_eV": -5.7, "upper_mark_eV": -3.8}, "Zn 3d": {"electrons_per_atom": 10.0, "centre_eV": -7.55, "lower_mark_eV": -7.9, "upper_mark_eV": -7.2}, "Ge 4s": {"electrons_per_atom": 1.7, "centre_eV": -8.35, "lower_mark_eV": -10.4, "upper_mark_eV": -3.1}, "Ge 4p": {"electrons_per_atom": 3.7, "centre_eV": -2.64, "lower_mark_eV": -6.4, "upper_mark_eV": -0.6}}, "states_at_the_fermi_level_per_eV_per_atom": 0.29, "mean_states_per_eV_per_atom_in_ranges_from_the_fermi_level": {"−1.5 to 0 eV": 0.42, "−0.3 to 0 eV": 0.36, "0 to 0.3 eV": 0.19, "0 to 1.5 eV": 0.18}, "shares_at_the_fermi_level_percent": {"Ge 4p": 64, "Sr 4d": 18, "Ge 4s": 4, "Ag 4d": 3, "Zn 3d": 2, "the rest": 9}, "states_at_the_fermi_level_per_eV_per_atom_of_its_element": {"Sr 4d": 0.25, "Ag 4d": 0.1, "Zn 3d": 0.016, "Ge 4s": 0.029, "Ge 4p": 0.46}}, "ground_state": {"method": "r²SCAN", "program": "our DFT code", "energy_above_hull_meV_per_atom": 26, "magnetic_order": "none"}, "notes_on_the_results": {"notes": ["Within 1.5 eV of the Fermi level the density of states, per eV and atom and averaged over about 0.1 eV, is highest (0.56) at −1.40 eV. Within 1.5 eV of the Fermi level it is lowest (0.12) at +1.15 eV."]}, "run_times": {"this_property": ["Our DFT code, r²SCAN single point with density of states, 2 runs (10 atoms, 256 k-points, 1,350-point k-mesh for the density of states): 31 to 33 s each on 16 vCPUs (AMD EPYC).", "Of these, the runs added for the analysis of the shells (methods run: r²SCAN) used 8.3 vCPU-minutes.", "Of these, the runs added for the analysis of the Fermi level (methods run: r²SCAN) used 8.8 vCPU-minutes.", "A calculation may also rest on runs that weren't added for it."]}}